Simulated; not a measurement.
{"formula": "ThTc2Si2", "space_group": "I4/mmm", "property": "Bader charges", "method": {"name": "r²SCAN, with Bader's analysis of the density", "program": "our DFT code", "known_error": "In our tests on over 100 crystals, our DFT code's and VASP's mean charges of an element differed by 0.01 e in the median, and by about 0.3 e at most, in perchlorates, where our DFT code's match a calculation with all the electrons."}, "notes": ["A Bader charge is not an oxidation state: in a salt it's usually smaller, and in an alloy it also counts how the atoms share the space.", "Our own script averages the atoms' charges, and gives any maximum of the density on a bond between two like atoms of a non-metal or metalloid to those atoms.", "Electrons between the atoms, as in an electride, count as an atom's unless the density has a maximum there.", "The values leave out spin–orbit coupling."], "values": {"mean_charges_e": {"Th": 1.82, "Tc": -0.67, "Si": -0.24}, "mean_basin_volumes_Å3": {"Th": 21.4, "Tc": 18.4, "Si": 15.4}}, "structure": {"cell": {"a": 4.28, "c": 9.713}, "sites": [["Th", "2a", 0, 0, 0], ["Tc", "4d", 0, 0.5, 0.25], ["Si", "4e", 0, 0, 0.3662]], "relaxed_in": "r²SCAN", "starting_structure": "a calculated one from the Materials Project"}, "ground_state": {"method": "r²SCAN", "program": "our DFT code", "energy_above_hull_meV_per_atom": 0, "magnetic_order": "none"}, "run_times": {"this_property": ["Our DFT code, r²SCAN single point with Bader charges (5 atoms, 972 k-points): 16 s on 4 vCPUs (AMD EPYC)."]}}